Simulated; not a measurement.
{"formula": "TlAgIn2Cl8", "space_group": "R-3", "property": "relaxed structure and formation energy", "method": {"name": "r²SCAN+rVV10", "program": "our DFT code"}, "notes": ["A learned potential took the relaxation's first steps, and DFT finished it. No distortion of lower symmetry was looked for, except any that an order of spins or orbitals brings, so the crystal may be unstable against one.", "The values with spin–orbit coupling rest on a further run, with no atom moved. All the others leave it out. In our tests on six compounds, our DFT code and VASP differed by 0.01 eV per atom on average in the coupling's effect on the formation energy.", "The hull is built from a list of measured and predicted phases of these elements, in the same method. Most of those were relaxed by a learned potential and then loosely by DFT, which in a few left the potential's cell as it was.", "In our tests the cohesive energies of 22 transition metals missed by 0.4 eV per atom on average, and a compound carries its elements' errors in proportion.", "Without spin–orbit coupling, which lowers free atoms of Tl, Pb, Bi and Po, the cohesive energy is too high.", "A label such as Cl1 counts that element's sites, in the structure's order.", "The formation energy is relative to hcp Tl, fcc Ag, fcc In and Cl₂ molecules.", "Our list of phases has no other structure of this formula, so none was compared.", "r²SCAN+rVV10 puts Cu's and Ag's filled d levels too high, so such a compound's gap is typically 1 to 2 eV too narrow, and can close."], "values": {"formation_energy_eV_per_atom": -1.238, "energy_above_hull_meV_per_atom": 64, "cohesive_energy_eV_per_atom": 3.01, "band_gap_eV": 2.97, "gap_is_direct": true, "least_direct_gap_eV": 2.97, "density_g_per_cm3": 4.19, "volume_Å3_per_atom": 27.24, "magnetic_order": "none", "formation_energy_with_spin_orbit_eV_per_atom": -1.22, "band_gap_with_spin_orbit_eV": 2.94, "least_direct_gap_with_spin_orbit_eV": 2.94, "dimensions_of_bonding": 3, "is_polar": false, "nearest_neighbours_Å": {"In–Cl": 2.37, "Ag–Cl": 2.72, "Tl–Cl": 3.53}, "neighbours": {"Tl": "12 Cl (6 at 3.53 and 6 at 3.76 Å) [TlCl₁₂ cuboctahedron]", "Ag": "6 Cl at 2.72 Å [AgCl₆ octahedron]", "In": "4 Cl (1 at 2.37 and 3 at 2.38 Å) [InCl₄ tetrahedron, angles 106 to 113°]", "Cl1": "1 In at 2.37 Å and 3 Tl at 3.76 Å", "Cl2": "1 In at 2.38 Å, 1 Ag at 2.72 Å (In–Cl–Ag 117°) and 1 Tl at 3.53 Å"}, "lowest_mixture_of_other_formulas": [{"formula": "InCl3", "space_group": "C2/m", "share_of_atoms": 0.5, "formation_energy_eV_per_atom": -1.461, "structure_is_by_analogy": true}, {"formula": "Tl2AgInCl6", "space_group": "P2_1/c", "share_of_atoms": 0.417, "formation_energy_eV_per_atom": -1.236, "structure_is_from": "Alexandria"}, {"formula": "AgCl", "space_group": "Fm-3m", "share_of_atoms": 0.083, "formation_energy_eV_per_atom": -0.673, "structure_is_from": "the Materials Project"}], "energy_above_that_mixture_meV_per_atom": 64}, "structure": {"cell": {"a": 6.502, "c": 26.784}, "sites": [["Tl", "3a", 0, 0, 0], ["Ag", "3b", 0, 0, 0.5], ["In", "6c", 0, 0, 0.2488], ["Cl", "6c", 0, 0, 0.3374], ["Cl", "18f", 0.0043, 0.3072, 0.109]], "relaxed_in": "r²SCAN+rVV10", "before_relaxation": {"source": "a calculated one from the Alexandria database", "space_group": "R-3", "cell": {"a": 6.684, "c": 28.329}, "sites": [["Tl", "3a", 0, 0, 0], ["Ag", "3b", 0, 0, 0.5], ["In", "6c", 0, 0, 0.248], ["Cl", "6c", 0, 0, 0.3326], ["Cl", "18f", 0.003, 0.3173, 0.109]]}}, "notes_on_the_results": {"notes": ["Through its 12 Cl, Tl shares edges with 6 Tl and 6 In, and corners with 6 Ag. Through its 6 Cl, Ag shares corners with 6 Tl and 6 In. Through its 4 Cl, In shares edges with 3 Tl, and corners with 3 Ag.", "No moments survive from a start with parallel spins.", "The band gap is direct, at Γ. The valence bands are as high at the zone-boundary point k = (0, 0.5, 1), to within 0.01 eV. Here k is in the reciprocal axes of the conventional cell."], "on_the_method": {"known_error": "On compounds with a large volume per atom in our tests, it missed measured formation enthalpies by 0.06 eV per atom and volumes by 1.7% on average. Its competing phases and elements may have used any of our builds. Put on one zero, their energies agreed within 0.13 meV per atom in nine of ten, but about one magnetic run in fifty ended in another state."}}, "run_times": {"relaxation_and_ground_state": ["The learned potential PET-MAD, first guess at the structure, which DFT may not use (12 atoms): 11 s on 4 vCPUs (AMD EPYC).", "Our DFT code, r²SCAN+rVV10 single point, 2 runs (12 atoms): 10 s (25 k-points) and 20 s (32 k-points, spin-polarised) on 4 vCPUs (Intel Xeon).", "Our DFT code, r²SCAN+rVV10 relaxation, 2 runs (12 atoms): 10 s (196 k-points, 2 steps) and 11 s (32 k-points, 7 steps) on 16 vCPUs (Intel Xeon).", "Our DFT code, r²SCAN+rVV10 single point with band energies (12 atoms, 32 k-points, bands at 50 k-points): 9 s on 16 vCPUs (Intel Xeon).", "Our DFT code, r²SCAN+rVV10 single point with band energies (12 atoms, 32 k-points, bands at 26 k-points): 15 s on 4 vCPUs (Intel Xeon).", "Our DFT code, r²SCAN+rVV10+SOC single point with band energies (12 atoms, 25 k-points, bands at 7 k-points): 12 s on 16 vCPUs (Intel Xeon).", "Together these used 15 vCPU-minutes."]}}